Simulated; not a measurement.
{"formula": "TiCoZn2", "space_group": "P2_1/m", "property": "plasma frequency and Fermi velocity", "method": {"name": "r²SCAN", "program": "The DFT code and BoltzTraP2 26.3.1", "known_error": "In our tests on 28 metals, its plasma frequencies missed the measured ones by 13% in the median and were mostly too high, most of all in the magnets Fe and FeSn, at 1.7 and 2.6 times the measured."}, "notes": ["BoltzTraP2 interpolated the bands from 720 irreducible k-points. The sums over the Fermi surface are at 300 K, without spin–orbit coupling. The plasma frequency is Drude's, unscreened. All electrons are taken to have one mean free path λ, which isn't calculated. Correlations that make electrons heavier are left out.", "These are the figures of the magnetic order that is given, and can change much with that order.", "The remaining notes are on the crystal's structure and ground state.", "r²SCAN puts the magnetic metals Cr, Fe and Co too low in energy beside many of their compounds, so one that has been made can seem unstable, most of all where that element is among its competing phases.", "r²SCAN can give a metal moments that are too large, or that the real one lacks, and can choose the wrong order."], "structure": {"cell": {"a": 5.276, "b": 4.18, "c": 5.369, "beta": 114.29}, "sites": [["Ti", "2e", 0.1395, 0.25, 0.3715], ["Co", "2e", 0.6502, 0.25, 0.361], ["Zn", "2e", 0.1945, 0.25, 0.8777], ["Zn", "2e", 0.6623, 0.25, 0.8394]], "relaxed_in": "r²SCAN", "starting_structure": "a calculated one from the Alexandria database"}, "values": {"plasma_frequency_eV": 2.4, "rms_fermi_velocity_1e5_m_per_s": 2.32, "resistivity_times_mean_free_path_1e-16_ohm_m2": 21.1, "lowest_plasma_frequency_eV": 1.51, "highest_plasma_frequency_eV": 3.42, "resistivity_times_mean_free_path_along_best_axis_1e-16_ohm_m2": 10.6, "resistivity_times_mean_free_path_along_worst_axis_1e-16_ohm_m2": 48.9}, "ground_state": {"method": "r²SCAN", "program": "dft", "energy_above_hull_meV_per_atom": 61, "magnetic_order": "antiferromagnetic"}, "notes_on_the_results": {"notes": ["The plasma frequency is 3.42 eV along b, 1.80 at 11° from c and 1.51 at 11° from the normal to the bc plane, with a root mean square of 2.40. On their own k-mesh, these sums have 0.55 states per eV and atom at the Fermi level.", "The resistivity times λ is 10.6 × 10⁻¹⁶ Ω m² along b, 36.7 at 14° from c and 48.9 at 14° from the normal to the bc plane, with a harmonic mean of 21.1."]}, "run_times": {"this_property": ["r²SCAN single point with band energies, 6 runs (16 atoms, 400 k-points, spin-polarised): from 66 s (bands at 102 k-points) to 2.0 min (bands at 320 k-points) on 16 vCPUs (Intel Xeon), summing to 9.8 min.", "BoltzTraP2, band interpolation and Boltzmann transport, 3 runs (16 atoms, 16 bands): from 3 s (102 irreducible k-points) to 5 s (720 irreducible k-points) on 4 vCPUs (AMD EPYC), summing to 11 s.", "Together these used 2.6 vCPU-hours."]}}